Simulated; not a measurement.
{"material": "anatase TiO₂ with 1 In for Ti and 1 Cl for O in 8 formula units, in the lowest arrangement found, stress-free", "wanted": "its permittivity, soft modes and gap, as a capacitor's dielectric", "series": ["anatase TiO₂ with 1 M for Ti and 1 Cl for O in 8 formula units, in the lowest arrangement found, stress-free: M changes", "anatase TiO₂ with 1 In for Ti in 8 formula units, made neutral, in the lowest arrangement found, stress-free: what makes it neutral changes", "anatase TiO₂ with n times 1 In for Ti and 1 Cl for O, in the lowest arrangement found, stress-free: the share changes"], "method": "Plane-wave PAW DFT in VASP 6.6.1 (a patched build, r10 and r13), at 0 K and without spin, in a neutral periodic cell, Ti₇InO₁₅Cl. It has a cutoff of 600 eV, mostly the GW potentials, a correction for Pulay stress, and 8 k-points, moved a quarter of a step off Γ. The learned potential PET-MAD relaxed all 5 distinct arrangements of the added and missing atoms. It then searched for distortions from 184 shaken starts, and PBEsol relaxed its lowest 5 minima and went on from the lowest. The arrangements had two searches, of which the second and longer favoured symmetric ones, and replaced the first only if PBEsol put it 3 meV per formula unit lower. Each functional relaxed the atoms and the lattice itself, and went on downhill wherever a vibration at Γ was unstable, alone or with a strain, whose stiffness was taken from the learned potential. So only distortions with this cell's period were tried. PBEsol had put 3 other forms of the anatase cell, with up to 5.3% less volume, within 13 meV per formula unit of its own, so r²SCAN+rVV10 and the LDA then relaxed them too. Since the functionals then had different forms of the anatase cell, PBEsol relaxed another functional's form too. That gave no minimum of this phase over 0.5 meV per formula unit below the one that each functional already had, which may be such a form itself. Each functional's values are for the lowest minimum of this phase that it reached, to within 0.5 meV per formula unit, and any force constants that it takes from PBEsol are for PBEsol's own relaxation of that form or of its start. Force constants are by central differences: along all 69 directions in PBEsol, and along the soft and polar ones (14 in r²SCAN+rVV10 and 40 in the LDA) in the others, with PBEsol's between the rest. Optical permittivities and Born charges are by perturbation theory, which VASP doesn't have for meta-GGAs. So each permittivity that is labelled r²SCAN+rVV10 has that functional's structure and forces, but PBEsol's optical part and Born charges on that structure. For fields of 1 MV/cm, the atoms are relaxed at fixed strain under the field's forces on their zero-field Born charges, with the symmetry that the field leaves. Gaps are on a finer mesh through Γ. A hybrid's is for the r²SCAN+rVV10 structure, as PBEsol's gap there plus the hybrid's change from it on a coarse mesh. The dielectric-dependent hybrid is PBE0 with its share of exact exchange set to 1 over PBEsol's mean optical permittivity there.", "definitions": "Permittivities are relative and at fixed strain, for one domain with classical ions at 0 K, and have no part from moving walls, hopping defects or carriers. a, b and c are the conventional axes of the ideal anatase structure, as this cell deforms them. Where it shears them, values along a, b and c are along the three perpendicular directions that lie nearest to them. A mean is a third of the trace. A numerical range is for every force constant being 0.1 eV/Å² stiffer or softer, and a permittivity is given as over a value where a direction that carries a dipole is too flat to resolve. The permittivity between two fields is the change in electric displacement over the change in field, each applied to the relaxed cell. An axis's soft mode is the lowest transverse vibration that gives at least a tenth of the ions' permittivity along it, or else the one that gives most. Where several give about a tenth, a slight change in the forces can change which that is. A negative frequency is an imaginary one. A polar distortion is one that allows a polarisation which the ions on their ideal sites wouldn't, and may be only a dopant's off-centring. Shifts are from the nearest ideal sites, less the anions' mean shift. Their polarisation has no part from the electrons, and includes that of the atoms that move around a dopant or vacancy, which isn't ferroelectricity. Space groups hold within 0.012 Å, and coordinations are Hoppe's effective ones. A cell's framework is the bonds of the cations on Ti's sites, up to 1.3 times each one's mean length. The cell counts as its phase while it keeps most of the ideal framework's bonds, gains few others, and keeps roughly its shape, so it may be tilted, distorted, or rebuilt around a dopant.", "known_errors": ["Against measurements, where the first method is judged by marks that were set beforehand. In these checks alone, a cell with any polar distortion counts as having a 1/ε of 0, since none of the measured crystals is ferroelectric.", "1/ε of rutile, anatase, SnO₂ and GeO₂ at room temperature, in r²SCAN+rVV10, PBEsol and the LDA: 7 values are off by a mean 27%, 31% and 21%, or with signs −23%, −31% and −19% (mark 20%). That misses.", "1/ε of rutile, titanates and BaZrO₃ under 50 K, in r²SCAN+rVV10, PBEsol and the LDA: 6 values are off by a mean 32%, 49% and 31%, or with signs −27%, −49% and −2.7% (mark 20%). That misses.", "1/ε between undoped oxides or their axes, in r²SCAN+rVV10, PBEsol and the LDA: 20 changes are off by 23%, 24% and 26% of their mean size (mark 50%); the sign is right in 20, 20 and 20 of 20 (mark 80%). That passes. Scored again afterwards, with each polar cell's own permittivity: 20 changes are off by 24%, 26% and 26% of their mean size; the sign is right in 20, 19 and 20 of 20.", "1/ε with doping or alloying, in rutile, perovskites and MgO, where Al in rutile has only a sign, in r²SCAN+rVV10, PBEsol and the LDA: 7 changes are off by 132%, 122% and 136% of their mean size (mark 50%); the sign is right in 8, 5 and 7 of 10 (mark 80%). That misses. Scored again afterwards, with each polar cell's own permittivity: 7 changes are off by 62%, 72% and 63% of their mean size; the sign is right in 8, 6 and 7 of 10.", "SrTiO₃'s permittivity between ±1 MV/cm at room temperature, from a fit that is probably extrapolated, and which of two directions in rutile a field lowers more, in r²SCAN+rVV10, PBEsol and the LDA: 1 value is off by 39%, 54% and 17%, or with signs 39%, 54% and 17% (mark 30%); the sign is right in 1, 1 and 1 of 1 (mark 100%). That misses.", "Undoped oxides' soft modes at room temperature, in r²SCAN+rVV10, PBEsol and the LDA: 11 values are off by a mean 17%, 27% and 15%, or with signs −14%, −27% and −9% (mark 15%). That misses.", "Undoped oxides' lattice constants at room temperature, in r²SCAN+rVV10, PBEsol and the LDA: 12 values are off by a mean 0.2%, 0.3% and 1.2%, or with signs −0.2%, −0.3% and −1.2% (mark 0.5%). That passes.", "Undoped oxides' optical permittivity, which for the first method is PBEsol's on its structure, in r²SCAN+rVV10, PBEsol and the LDA: 7 values are off by a mean 15%, 16% and 15%, or with signs 15%, 16% and 15% (mark 10%). That misses.", "Undoped oxides' gaps, mostly optical ones, in HSE06, the dielectric-dependent hybrid, r²SCAN+rVV10, PBEsol and the LDA: 18 values are off by a mean 8%, 6%, 29%, 42% and 40%, or with signs −2.6%, 3.0%, −29%, −42% and −40% (mark 10%); 11 changes are off by 38%, 20%, 38%, 48% and 43% of their mean size (mark 50%); the sign is right in 10, 11, 10, 9 and 10 of 11 (mark 80%). That passes.", "A ferroelectric cell's permittivity is that of one frozen domain. So a dopant or strain that makes it more polar can lower it here, and yet raise it at room temperature, by bringing the Curie point nearer. No such permittivity has a check against measurements.", "A finer k-mesh moved a soft mode's force constant by up to 0.1 eV/Å² in rutile, anatase and SrTiO₃, which is about 3% of a permittivity of 100, and 30% of one of 1,000. Equivalent axes can differ by as much. Four cases were repeated whole on finer meshes, which moved their gaps by under 1%.", "In the first 63 repeats in Quantum ESPRESSO, with other potentials, PBEsol's 1/ε differed by a median 3%. Soft crystals differed more: KTaO₃'s permittivity was about 330 here and 2,500 there, and BaO's 109 and 75.", "A doped cell is one arrangement, and not an average over them. So the arrangement, and the cell's shape, can decide the sign of a change, and of a trend with the share.", "The learned potential slightly favours polar forms. Of the first 135 cells that were searched again from another seed, two ended lower, by 1 and 4 meV per formula unit. "], "doubts": ["Some of these results are doubtful; see the notes after them."], "static_permittivity_along_a_b_c": {"r²SCAN+rVV10": [53.8, 33.2, 26.4], "PBEsol": [35.4, 16.7, 19.2], "LDA": [60.5, 56.9, 25.0]}, "mean_static_permittivity": {"r²SCAN+rVV10": 37.8, "PBEsol": 23.8, "LDA": 47.5}, "principal_static_permittivities": {"r²SCAN+rVV10": [25.5, 33.0, 54.9], "PBEsol": [16.6, 19.3, 35.4], "LDA": [24.4, 57.1, 60.9]}, "optical_permittivity_along_a_b_c": {"PBEsol on the r²SCAN+rVV10 structure": [6.45, 5.78, 5.91], "PBEsol": [5.85, 5.08, 5.38], "LDA": [6.56, 6.01, 5.99]}, "along each form's most polarisable axis (a in r²SCAN+rVV10 and the LDA, by r²SCAN+rVV10's values; a in PBEsol)": {"static_permittivity's_numerical_range": {"r²SCAN+rVV10": [52.3, 55.4], "PBEsol": [30.5, "no upper bound"], "LDA": [58.3, 63.3]}, "permittivity_between_fields_of_±1_MV_per_cm": {"r²SCAN+rVV10": 52.4, "PBEsol": 33.7, "LDA": 55.6}, "polarisation_gained_in_each_field_uC_per_cm2": {"r²SCAN+rVV10": [4.6, 4.5], "PBEsol": [2.9, 2.9], "LDA": [4.73, 4.95]}, "energy_stored_in_each_field_J_per_cm3": {"r²SCAN+rVV10": [2.26, 2.2], "PBEsol": [1.42, 1.42], "LDA": [2.26, 2.38]}}, "soft_mode_along_a_b_c_per_cm": {"r²SCAN+rVV10": [111, 218, 161], "PBEsol": [18, 283, 399], "LDA": [65, 54, 279]}, "its_share_of_the_ions'_permittivity": {"r²SCAN+rVV10": [0.21, 0.46, 0.11], "PBEsol": [0.21, 0.13, 0.36], "LDA": [0.12, 0.2, 0.11]}, "the_cell's_lowest_and_highest_optical_vibration_per_cm": {"PBEsol": [18, 826]}, "gap_eV": {"r²SCAN+rVV10": 2.79, "PBEsol": 2.52, "LDA": 2.2, "HSE06": 3.94, "dielectric-dependent hybrid": 3.9}, "dielectric-dependent_hybrid's_share_of_exact_exchange": 0.165, "space_group": {"r²SCAN+rVV10": "P1, with a polar distortion", "PBEsol": "Cm, with a polar distortion", "LDA": "P1, with a polar distortion"}, "a_b_c_A": {"r²SCAN+rVV10": [3.772, 4.013, 9.638], "PBEsol": [3.722, 4.411, 9.351], "LDA": [3.744, 3.93, 9.631]}, "angles_deg": {"r²SCAN+rVV10": [89.5, 89.5, 89.9], "PBEsol": [89.2, 90.0, 90.0], "LDA": [89.8, 90.6, 90.1]}, "volume_per_formula_unit_A3": {"r²SCAN+rVV10": 36.47, "PBEsol": 38.38, "LDA": 35.42}, "mean_polar_shift_of_Ti_along_a_b_c_A": {"r²SCAN+rVV10": [-0.06, -0.073, -0.019], "PBEsol": [0.0, -0.185, -0.032], "LDA": [0.061, -0.039, -0.009]}, "polarisation_of_the_ions'_shifts_by_formal_charges_uC_per_cm2": {"r²SCAN+rVV10": 12.1, "PBEsol": 18.0, "LDA": 8.8}, "saddles_that_it_left": {"LDA": ["Cm, with a vibration of 67i per cm, for a gain of 25.10 meV per formula unit"]}, "what_explains_them_in_r²SCAN+rVV10": {"by_element": {"In": {"mean_bond_A": 2.134, "shortest_bond_A": 2.039, "coordination": 5.2, "largest_shift_A": 0.1, "mean_PBEsol_born_charge_along_a_b_c_e": [3.84, 3.85, 3.97]}, "Ti": {"mean_bond_A": 1.937, "shortest_bond_A": 1.805, "coordination": 5.3, "largest_shift_A": 0.3, "mean_PBEsol_born_charge_along_a_b_c_e": [6.27, 5.38, 5.44]}, "Cl": {"largest_shift_A": 0.72, "mean_PBEsol_born_charge_along_a_b_c_e": [-0.43, -2.34, -0.87]}, "O": {"largest_shift_A": 0.3, "mean_PBEsol_born_charge_along_a_b_c_e": [-3.15, -2.61, -2.74]}}, "framework's_bonds": {"ideal": 48, "lost": 0, "new": 0}, "valence_edge": {"over_the_mean_potential_at_the_oxygen_cores_eV": 122.31, "elements'_shares": {"O": 0.95}}, "conduction_edge": {"over_the_mean_potential_at_the_oxygen_cores_eV": 125.1, "elements'_shares": {"Ti": 0.92, "O": 0.08}}}, "changes": {"from": "anatase TiO₂, stress-free", "1000 over the mean static permittivity": {"r²SCAN+rVV10": 5.5, "PBEsol": 22.8, "LDA": -1.3, "methods_agree_on_the_sign": "no"}, "the permittivity between fields of ±1 MV/cm along the most polarisable axis": {"r²SCAN+rVV10": -4.9, "PBEsol": -28.9, "LDA": 2.5, "methods_agree_on_the_sign": "no"}, "the gap, in eV": {"r²SCAN+rVV10": 0.24, "PBEsol": 0.38, "LDA": 0.09, "HSE06": 0.25, "dielectric-dependent hybrid": 0.4, "methods_agree_on_the_sign": "yes"}}, "r²SCAN+rVV10_structure": {"cell_A": [[3.776, 4.016, 0.035], [3.769, -4.009, 0.0], [-0.044, -0.042, -9.637]], "fractional_positions": {"In": "0.0067 0.4838 0.5037", "Ti": "0.4986 0.9842 0.5062; 0.2754 0.2035 0.2422; 0.9761 0.0249 0.9958; 0.2296 0.7645 0.7668; 0.7322 0.2622 0.7595; 0.7141 0.7609 0.2455; 0.4894 0.5106 0.9923", "Cl": "0.0883 0.5787 0.2530", "O": "0.9919 0.5039 0.7284; 0.9962 0.0009 0.7994; 0.4760 0.9644 0.2804; 0.2633 0.2366 0.0368; 0.2687 0.2218 0.4416; 0.4922 0.0035 0.7194; 0.9745 0.0390 0.2059; 0.2645 0.7501 0.5607; 0.2495 0.7396 0.9644; 0.4982 0.4977 0.7977; 0.7410 0.2264 0.5551; 0.7379 0.7649 0.0377; 0.7349 0.7521 0.4432; 0.7561 0.2585 0.9607; 0.5449 0.4672 0.2036"}}, "notes_on_the_results": {"doubts": ["The anatase cell ends in another form in PBEsol than in r²SCAN+rVV10 and the LDA, so their values are for different structures, in which some distances differ by about 1.0 Å or more, even at one volume.", "The functionals end in different forms of the anatase cell, whose framework's bonds number 48 in r²SCAN+rVV10, 41 in PBEsol and 48 in the LDA.", "In PBEsol a vibration that carries a dipole is so soft that the static permittivity along each form's most polarisable axis (a in r²SCAN+rVV10 and the LDA, by r²SCAN+rVV10's values; a in PBEsol) is uncertain by more than 20%.", "The functionals differ more than twofold on the polarisation of its ions' shifts, so their static permittivities are for different states.", "In r²SCAN+rVV10 and the LDA the cell is polar, so its permittivity may be a frozen ferroelectric's, and far from that at room temperature.", "In PBEsol a vibration is so flat that the space group, and the directions of any tilts or polarisation, aren't settled."]}, "run_times": ["a search with the learned potential PET-MAD (24 atoms): 89 s on 16 vCPUs (Intel Xeon).", "a search with the learned potential PET-MAD (24 atoms): 229 s on 32 vCPUs (AMD EPYC).", "PBEsol relaxation in VASP, 8 runs (24 atoms): 177 to 436 s each on 16 vCPUs (AMD EPYC).", "PBEsol forces on displaced atoms in VASP, 10 runs (24 atoms): 758 to 1,398 s each on 16 vCPUs (AMD EPYC, Intel Xeon).", "r²SCAN+rVV10 relaxation in VASP, 9 runs (24 atoms): 571 to 1,279 s each on 16 vCPUs (AMD EPYC, Intel Xeon).", "PBEsol permittivity and Born charges by perturbation theory in VASP, 3 runs (24 atoms): 891 to 1,080 s each on 16 vCPUs (AMD EPYC).", "r²SCAN+rVV10 forces on displaced atoms in VASP, 15 runs (24 atoms): 549 to 1,410 s each on 16 vCPUs (AMD EPYC, Intel Xeon).", "LDA relaxation in VASP, 6 runs (24 atoms): 314 to 919 s each on 16 vCPUs (AMD EPYC, Intel Xeon).", "LDA forces on displaced atoms in VASP, 12 runs (24 atoms): 129 to 1,075 s each on 16 vCPUs (AMD EPYC, Intel Xeon).", "r²SCAN+rVV10 relaxation under constant forces in VASP, 2 runs (24 atoms): 883 to 902 s each on 16 vCPUs (AMD EPYC).", "r²SCAN+rVV10 levels on a fine mesh in VASP (24 atoms): 578 s on 16 vCPUs (AMD EPYC).", "PBEsol relaxation under constant forces in VASP (24 atoms): 271 s on 16 vCPUs (AMD EPYC).", "PBEsol levels on a fine mesh in VASP, 3 runs (24 atoms): 355 to 1,106 s each on 16 vCPUs (AMD EPYC, Intel Xeon).", "LDA permittivity and Born charges by perturbation theory in VASP (24 atoms): 798 s on 16 vCPUs (Intel Xeon).", "LDA relaxation under constant forces in VASP, 2 runs (24 atoms): 152 to 177 s each on 16 vCPUs (AMD EPYC, Intel Xeon).", "LDA levels on a fine mesh in VASP (24 atoms): 316 s on 16 vCPUs (AMD EPYC).", "HSE06 single point in VASP, 2 runs (24 atoms): 568 to 623 s each on 32 vCPUs (AMD EPYC, Intel Xeon).", "dielectric-dependent hybrid single point in VASP (24 atoms): 407 s on 32 vCPUs (AMD EPYC)."]}